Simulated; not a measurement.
{"material": "amorphous SiO₂/largely crystalline HfO₂ with an oxide layer of B", "family": "dipole layers between amorphous silica and largely crystalline hafnia", "design": {"dopant": "B", "codopant": null, "share": 50}, "added_cations_1e14_per_cm2": {"B": 7.26}, "method": "Learned potentials made this structure. NEP89 quenched the two films, and PET-MAD relaxed them, and then, with every mass set to 25 u, melted the middle of the stack at 5000 K, held it at 3200 K for 4.5 ps, cooled it to 1400 K in 9 ps and then to 100 K, and relaxed it. r²SCAN at 500 eV (PAW, Γ point, dipole correction) then relaxed it for up to 12 steps, towards 0.12 eV/Å. Atoms tagged 0 stayed where the potentials put them, and those tagged 2 moved as one body. A threshold shift is the vacuum step of a blank, which is the same stack with a layer of HfO₂, less this stack's.", "check_against_measurements": "This method missed its check: for six elements, differences between mean shifts were 0.32 V off, where 0.25 was allowed and predicting no change gives 0.44. That supports a large change's direction, and not its size. The other quantities are unchecked. No measured shift was compared for B.", "limits": "There is no silicon channel, gate metal or fixed charge, and the layer was put at the interface by hand. The potentials have no explicit long-range electrostatics. PET-MAD's energies favour large dipoles more than r²SCAN's do, so it probably exaggerates differences between layers. The slab's free faces can set its gap.", "note": "This is one small glass. Its step scatters by about 0.8 V from glass to glass, so only the mean of many is a prediction. A state's shares are as the DFT code divides it among the atoms, and another division would give other shares.", "caution": "Some of these results are doubtful; see the notes after them.", "zero_of_the_shifts": "The blank only adds HfO₂ to HfO₂, which should shift nothing, yet its vacuum step lies 0.26 ± 0.05 V from that of the stack with no layer, for an unknown cause. So the zero of these shifts is unsure by about that much, and those from the blank were mostly more negative than the measured ones. This layer's mean shift is negative from the blank and positive from the stack with no layer, so the calculation doesn't show which way it moves a threshold.", "threshold_shift_of_all_cells_V": {"mean": -0.07, "standard_error": 0.08, "cells": 127, "mean_from_the_stack_with_no_layer": 0.189}, "r2SCAN": {"vacuum_step_hafnia_less_silica_eV": -1.578, "slab_gap_eV": 4.432, "highest_filled_state_shares": {"O": 0.94, "Si": 0.0, "Hf": 0.04, "B": 0.02}, "lowest_empty_state_shares": {"O": 0.4, "Si": 0.0, "Hf": 0.6, "B": 0.0}, "threshold_shift_V": -0.124, "largest_force_left_eV_per_angstrom": 0.075, "dopants": {"B": {"effective_coordination_number": 2.97, "oxygen_bond_angstrom": 1.37, "share_of_its_oxygens_on_Si": 0.26, "share_of_its_oxygens_on_Hf": 0.47}}, "Si_O_Si_bridges": 43, "oxygens_on_one_Si": 10, "O_O_bonds": 0}, "structure_from_the_learned_potentials": {"cell_angstrom": [10.5, 10.5, 29.0], "elements": "O O O O O Si Si Si Si O Si Si O O O O O O O O Si Si O O Si Si O O O O Si O O Si Si O O Si O O Si Si Si Si O Si O O O O O O Si Si O O O Si O O O O O Si O O O O O Si O O Hf O Hf Hf Hf Hf O O O O O O O O O O O Hf O O O O O O O O O O O O O O Hf Hf Hf O O O O O Hf Hf Hf O O O O O Hf Hf Hf Hf Hf Hf O Hf O Hf Hf O O O O O Hf Hf O O Hf O O O O B O O B B O B B O O O B O O O O O B B", "tags": "01101001111001001110010101100011110000111111101110000111000000000011100122111121112121122122212112121221121221212121121212212222112211112122211211111111111111111111", "positions_angstrom": [[1.5, 6.109, 8.787], [0.031, 1.627, 11.731], [1.787, 10.265, 11.923], [9.453, 1.032, 5.46], [9.484, 9.62, 12.105], [4.208, 8.184, 6.465], [9.647, 2.476, 6.255], [8.955, 6.17, 11.263], [2.228, 8.926, 11.081], [3.681, 9.338, 10.533], [7.336, 4.177, 9.763], [3.072, 6.487, 8.654], [7.533, 4.379, 8.157], [9.833, 1.336, 15.978], [8.498, 3.562, 5.842], [2.8, 2.696, 7.779], [2.093, 1.469, 9.985], [2.403, 2.543, 12.291], [4.877, 6.427, 12.366], [9.347, 2.106, 7.818], [7.524, 4.675, 6.57], [8.451, 8.673, 16.821], [7.769, 8.031, 7.899], [4.828, 4.194, 14.58], [6.704, 9.218, 7.929], [0.396, 7.279, 9.094], [7.515, 6.829, 11.669], [3.265, 4.152, 5.695], [8.193, 6.123, 6.186], [9.105, 8.671, 5.659], [1.612, 1.36, 11.523], [5.632, 2.643, 12.463], [9.124, 0.432, 9.939], [6.56, 1.786, 11.451], [9.963, 10.041, 5.972], [0.976, 9.902, 5.452], [5.645, 8.907, 6.744], [2.952, 1.328, 8.644], [5.714, 0.456, 11.146], [6.932, 2.458, 14.662], [6.288, 5.783, 11.903], [3.366, 6.341, 11.739], [9.272, 0.632, 11.522], [6.065, 3.512, 13.77], [9.736, 7.013, 10.161], [2.338, 2.895, 6.223], [7.951, 1.316, 12.155], [3.632, 6.512, 10.154], [6.114, 5.013, 10.464], [3.351, 7.867, 7.818], [0.69, 3.065, 6.091], [9.98, 10.101, 7.594], [4.397, 5.188, 6.333], [4.935, 10.159, 9.997], [5.923, 9.091, 9.33], [6.834, 4.796, 13.106], [5.934, 4.643, 6.13], [2.359, 10.478, 6.067], [3.961, 5.355, 7.902], [3.424, 9.337, 5.645], [2.252, 0.192, 7.699], [2.692, 1.472, 5.473], [4.458, 0.77, 8.908], [8.807, 7.499, 6.792], [10.143, 7.243, 7.655], [4.354, 6.725, 5.718], [1.251, 8.511, 9.818], [8.662, 4.702, 10.582], [7.0, 2.619, 10.111], [9.003, 0.622, 8.375], [7.481, 0.161, 7.946], [2.414, 7.64, 12.091], [3.986, 5.005, 23.119], [5.136, 3.254, 23.544], [7.941, 8.509, 19.472], [2.642, 8.76, 19.263], [5.637, 6.518, 18.027], [2.99, 7.28, 16.324], [10.386, 3.264, 23.548], [8.066, 2.902, 17.189], [4.558, 5.416, 19.186], [1.673, 6.764, 19.819], [2.694, 3.262, 23.495], [7.195, 3.307, 19.847], [5.457, 5.006, 21.73], [6.612, 0.878, 17.591], [4.91, 6.07, 16.194], [5.456, 8.507, 21.727], [10.383, 10.263, 23.543], [0.28, 6.676, 18.042], [7.941, 10.261, 23.493], [7.983, 8.511, 21.536], [5.457, 1.509, 21.725], [2.049, 5.644, 17.511], [2.691, 10.259, 23.49], [9.95, 4.729, 18.445], [1.513, 2.098, 17.534], [2.735, 1.514, 21.535], [1.42, 3.371, 19.975], [2.734, 8.513, 21.531], [10.401, 8.179, 13.79], [5.133, 10.258, 23.54], [5.131, 6.756, 23.542], [7.974, 9.68, 15.655], [4.637, 1.551, 17.594], [1.322, 10.264, 22.017], [2.047, 1.539, 19.323], [7.984, 5.01, 21.538], [10.382, 6.76, 23.544], [1.555, 8.252, 17.636], [7.94, 6.764, 23.493], [3.657, 2.812, 18.856], [6.575, 3.258, 22.018], [7.862, 1.494, 19.305], [1.325, 3.264, 22.019], [8.969, 9.566, 18.125], [6.817, 6.727, 19.841], [7.986, 1.513, 21.537], [1.34, 10.174, 19.905], [7.943, 3.261, 23.495], [7.754, 1.175, 15.909], [3.984, 8.507, 23.116], [9.234, 8.511, 23.121], [8.276, 5.124, 19.487], [6.571, 6.758, 22.019], [9.237, 5.01, 23.122], [2.69, 6.763, 23.486], [3.989, 1.507, 23.119], [9.344, 6.97, 19.484], [2.742, 4.813, 19.293], [6.572, 10.259, 22.018], [0.206, 8.513, 21.731], [9.712, 1.79, 18.969], [3.588, 0.125, 18.765], [6.975, 10.236, 19.956], [2.687, 4.918, 12.097], [9.238, 1.513, 23.122], [10.312, 2.97, 17.332], [0.207, 1.516, 21.731], [2.735, 5.008, 21.533], [1.32, 6.762, 22.015], [3.185, 5.966, 14.75], [1.212, 3.926, 13.732], [0.206, 5.012, 21.729], [0.108, 4.175, 15.776], [0.652, 4.733, 14.687], [9.873, 6.109, 12.589], [7.108, 7.997, 17.588], [10.449, 6.823, 13.607], [6.912, 3.724, 17.307], [1.521, 0.358, 15.538], [2.108, 3.836, 12.72], [2.818, 10.387, 15.656], [10.144, 0.012, 14.12], [3.082, 9.055, 15.485], [4.097, 7.869, 18.011], [4.332, 5.362, 15.108], [0.601, 6.125, 14.575], [5.686, 3.27, 17.093], [9.516, 7.473, 16.646], [7.164, 5.038, 17.735], [3.808, 0.787, 15.992], [10.029, 9.394, 13.337], [0.231, 0.527, 15.235]]}, "structure_after_r2SCAN": {"cell_angstrom": [10.5, 10.5, 29.0], "elements": "O O O O O Si Si Si Si O Si Si O O O O O O O O Si Si O O Si Si O O O O Si O O Si Si O O Si O O Si Si Si Si O Si O O O O O O Si Si O O O Si O O O O O Si O O O O O Si O O Hf O Hf Hf Hf Hf O O O O O O O O O O O Hf O O O O O O O O O O O O O O Hf Hf Hf O O O O O Hf Hf Hf O O O O O Hf Hf Hf Hf Hf Hf O Hf O Hf Hf O O O O O Hf Hf O O Hf O O O O B O O B B O B B O O O B O O O O O B B", "tags": "01101001111001001110010101100011110000111111101110000111000000000011100122111121112121122122212112121221121221212121121212212222112211112122211211111111111111111111", "positions_angstrom": [[1.5, 6.109, 8.787], [0.036, 1.633, 11.742], [1.79, 10.269, 11.917], [9.453, 1.032, 5.46], [9.484, 9.635, 12.104], [4.208, 8.184, 6.465], [9.647, 2.476, 6.255], [8.971, 6.152, 11.262], [2.233, 8.929, 11.075], [3.688, 9.339, 10.535], [7.334, 4.181, 9.762], [3.072, 6.487, 8.654], [7.533, 4.379, 8.157], [9.841, 1.361, 15.985], [8.498, 3.562, 5.842], [2.8, 2.696, 7.779], [2.089, 1.468, 9.983], [2.414, 2.543, 12.286], [4.893, 6.448, 12.357], [9.347, 2.106, 7.818], [7.524, 4.675, 6.57], [8.48, 8.711, 16.856], [7.769, 8.031, 7.899], [4.832, 4.243, 14.585], [6.704, 9.218, 7.929], [0.399, 7.28, 9.094], [7.543, 6.824, 11.681], [3.265, 4.152, 5.695], [8.193, 6.123, 6.186], [9.105, 8.671, 5.659], [1.616, 1.363, 11.522], [5.631, 2.649, 12.488], [9.129, 0.449, 9.94], [6.554, 1.797, 11.464], [9.963, 10.041, 5.972], [0.976, 9.902, 5.452], [5.645, 8.907, 6.744], [2.952, 1.328, 8.644], [5.706, 0.47, 11.154], [6.922, 2.49, 14.692], [6.303, 5.794, 11.902], [3.382, 6.347, 11.732], [9.274, 0.646, 11.522], [6.063, 3.535, 13.783], [9.745, 7.002, 10.161], [2.338, 2.895, 6.223], [7.95, 1.325, 12.158], [3.639, 6.514, 10.149], [6.124, 5.032, 10.462], [3.351, 7.867, 7.818], [0.69, 3.065, 6.091], [9.98, 10.101, 7.594], [4.397, 5.188, 6.333], [4.938, 10.164, 10.0], [5.93, 9.098, 9.335], [6.839, 4.804, 13.104], [5.934, 4.643, 6.13], [2.359, 10.478, 6.067], [3.961, 5.355, 7.902], [3.424, 9.337, 5.645], [2.252, 0.192, 7.699], [2.692, 1.472, 5.473], [4.458, 0.77, 8.908], [8.807, 7.499, 6.792], [10.143, 7.243, 7.655], [4.354, 6.725, 5.718], [1.248, 8.515, 9.819], [8.666, 4.69, 10.577], [6.983, 2.63, 10.122], [9.003, 0.622, 8.375], [7.481, 0.161, 7.946], [2.424, 7.639, 12.078], [4.084, 5.053, 23.17], [5.234, 3.302, 23.595], [8.004, 8.544, 19.519], [2.706, 8.8, 19.302], [5.691, 6.548, 18.046], [3.045, 7.345, 16.378], [10.484, 3.312, 23.599], [8.098, 2.93, 17.196], [4.62, 5.461, 19.223], [1.739, 6.808, 19.868], [2.792, 3.309, 23.546], [7.248, 3.36, 19.896], [5.555, 5.053, 21.781], [6.616, 0.918, 17.622], [4.963, 6.096, 16.219], [5.554, 8.555, 21.778], [10.481, 10.31, 23.594], [0.32, 6.703, 18.085], [8.039, 10.309, 23.544], [8.081, 8.559, 21.587], [5.555, 1.556, 21.776], [2.101, 5.69, 17.556], [2.79, 10.306, 23.541], [9.988, 4.757, 18.476], [1.542, 2.105, 17.589], [2.834, 1.561, 21.586], [1.486, 3.419, 20.022], [2.832, 8.56, 21.582], [10.35, 8.155, 13.777], [5.232, 10.305, 23.591], [5.229, 6.803, 23.594], [7.981, 9.713, 15.698], [4.646, 1.608, 17.585], [1.42, 10.311, 22.068], [2.114, 1.585, 19.376], [8.083, 5.057, 21.589], [10.48, 6.808, 23.595], [1.602, 8.285, 17.693], [8.038, 6.812, 23.544], [3.703, 2.866, 18.876], [6.673, 3.305, 22.069], [7.884, 1.535, 19.347], [1.423, 3.312, 22.07], [8.992, 9.611, 18.155], [6.876, 6.774, 19.875], [8.084, 1.561, 21.588], [1.424, 10.218, 19.961], [8.041, 3.309, 23.546], [7.752, 1.21, 15.937], [4.082, 8.554, 23.167], [9.332, 8.558, 23.172], [8.325, 5.164, 19.529], [6.669, 6.805, 22.07], [9.336, 5.058, 23.173], [2.788, 6.81, 23.537], [4.088, 1.555, 23.17], [9.408, 7.006, 19.533], [2.806, 4.865, 19.337], [6.671, 10.306, 22.069], [0.304, 8.56, 21.782], [9.721, 1.823, 19.005], [3.641, 0.173, 18.769], [7.043, 10.268, 20.008], [2.723, 4.914, 12.091], [9.336, 1.56, 23.173], [10.346, 2.977, 17.354], [0.306, 1.564, 21.783], [2.833, 5.055, 21.584], [1.418, 6.809, 22.066], [3.22, 6.042, 14.791], [1.299, 3.931, 13.772], [0.304, 5.059, 21.78], [0.191, 4.169, 15.809], [0.707, 4.736, 14.706], [9.899, 6.067, 12.578], [7.153, 8.028, 17.63], [10.439, 6.8, 13.601], [6.956, 3.758, 17.33], [1.528, 0.42, 15.496], [2.151, 3.837, 12.724], [2.823, 10.461, 15.654], [10.121, -0.013, 14.149], [3.099, 9.123, 15.542], [4.163, 7.919, 18.058], [4.359, 5.411, 15.132], [0.59, 6.118, 14.58], [5.726, 3.318, 17.108], [9.558, 7.515, 16.696], [7.216, 5.063, 17.777], [3.813, 0.867, 15.971], [10.007, 9.386, 13.339], [0.226, 0.549, 15.228]]}, "notes_on_the_results": {"known_limit": "The melt's height was fixed by an assumed volume for each oxide, mostly near its crystal's, so the added thickness largely repeats that input, and says little about which volumes suit a glass. Also, the blank's own HfO₂ opens about two Si–O–Si bridges a cell, and leaves about four more oxygens on one Si, so a gain in bridges against the blank needn't mean that a layer makes any. "}, "run_times": ["melt and quench of 2 cells with the learned potential PET-MAD, 64 runs (164 atoms): 2,351 to 4,803 s each on 4 vCPUs (AMD EPYC, Intel Xeon).", "r²SCAN relaxation, 128 runs (164 atoms): 96 to 655 s each on 16 vCPUs (AMD EPYC, Intel Xeon).", "HSE06 single point, 4 runs (164 atoms): 414 to 902 s each on 16 vCPUs (AMD EPYC, Intel Xeon)."]}